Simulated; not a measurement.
{"formula": "Y2FeNi3P4", "space_group": "P-4m2", "property": "orbital make-up of the electronic states", "method": {"name": "r²SCAN, with Löwdin's projections of the states", "program": "our DFT code", "known_error": "In our tests on 61 crystals, our DFT code and VASP agreed within 0.05 eV on a centre and 1 point on a share nine times in ten, but another choice of orbitals often changes a share by 10 to 60% of itself, and typically moves a centre by 0.1 eV, or by 0.3 for an early metal's d and 0.7 for a metal's p."}, "notes": ["Our DFT code projects the states on free atoms' orbitals, made orthogonal by Löwdin's method, and our own script averages over energy, so counts and shares are approximate.", "A shell's centre is the mean energy of the middle 80% of its filled states, over all its element's atoms, and its marks are the means around their 10% and 90% points. Its count includes its share of the bonds, so a formally empty shell has one too.", "Energies are from the Fermi level, and states are counted down to −12 eV, or −17 for Y 4d and P 3p. A shell may have gaps between its marks, so its centre is a mean and needn't be a level. Weight in a distant band can pull a mark far out, and the centre too.", "Densities of states are of both spins, and are converged to about 5%, except beside narrow peaks and in dips. Those at the Fermi level are averaged over about 0.1 eV, so beside a steep edge they take in its tail.", "The rest of the states lies in shells that aren't named, such as most elements' outer s, or in no orbital, as between the atoms. Most metals' empty p shells aren't projected on, so their neighbours' counts and shares take in part of that weight.", "The d shell of Y is wide enough to take in part of the neighbours' states, so its weight in the filled states and at the Fermi level can be too high.", "The remaining notes are on the crystal's structure and ground state.", "r²SCAN puts the magnetic metals Cr, Fe and Co too low in energy beside many of their compounds, so one that has been made can seem unstable, most of all where that element is among its competing phases.", "r²SCAN can give a metal moments that are too large, or that the real one lacks, and can choose the wrong order."], "values": {"filled_shells": {"Y 4d": {"electrons_per_atom": 2.3, "centre_eV": null, "lower_mark_eV": null, "upper_mark_eV": -0.6}, "Fe 3d": {"electrons_per_atom": 6.9, "centre_eV": -2.42, "lower_mark_eV": -4.9, "upper_mark_eV": -0.6}, "Ni 3d": {"electrons_per_atom": 8.8, "centre_eV": -2.79, "lower_mark_eV": -5.0, "upper_mark_eV": -1.3}, "P 3p": {"electrons_per_atom": 3.7, "centre_eV": -4.91, "lower_mark_eV": -7.3, "upper_mark_eV": -1.6}}, "states_at_the_fermi_level_per_eV_per_atom": 0.48, "mean_states_per_eV_per_atom_in_ranges_from_the_fermi_level": {"−1.5 to 0 eV": 0.56, "−0.3 to 0 eV": 0.38, "0 to 0.3 eV": 0.34, "0 to 1.5 eV": 0.38}, "shares_at_the_fermi_level_percent": {"Fe 3d": 28, "Y 4d": 22, "Ni 3d": 22, "P 3p": 16, "the rest": 12}, "states_at_the_fermi_level_per_eV_per_atom_of_its_element": {"Y 4d": 0.53, "Fe 3d": 1.33, "Ni 3d": 0.34, "P 3p": 0.19}}, "structure": {"cell": {"a": 3.966, "c": 9.088}, "sites": [["Y", "2g", 0, 0.5, 0.2567], ["Fe", "1a", 0, 0, 0], ["Ni", "1b", 0.5, 0.5, 0], ["Ni", "2g", 0, 0.5, 0.6159], ["P", "1c", 0.5, 0.5, 0.5], ["P", "1d", 0, 0, 0.5], ["P", "2g", 0, 0.5, 0.8682]], "relaxed_in": "r²SCAN", "starting_structure": "a calculated one from the Alexandria database"}, "ground_state": {"method": "r²SCAN", "program": "our DFT code", "energy_above_hull_meV_per_atom": 61, "magnetic_order": "antiferromagnetic"}, "notes_on_the_results": {"notes": ["Part of Y 4d lies far down, among the s bands, which pull its lower mark down to −10.4 eV, and can pull its centre too, which comes out at −3.66 eV, so neither is given as a value.", "Within 1.5 eV of the Fermi level the density of states, per eV and atom and averaged over about 0.1 eV, is highest (0.76) at −0.90 eV. Within 1.5 eV of the Fermi level it is lowest (0.25) at +0.30 eV."]}, "run_times": {"this_property": ["Our DFT code, r²SCAN single point with density of states (40 atoms, 7×7×7 k-mesh, 12×12×12 k-mesh for the density of states, spin-polarised): 22 min on 16 vCPUs (AMD EPYC)."]}}